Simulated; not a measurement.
{"formula": "Cu3(PO4)F3", "space_group": "R3", "property": "magnetic ordering temperature, exchange couplings and magnons", "method": {"name": "r²SCAN+U (U = 3 eV on Cu) fit to collinear orders' energies, with a classical Monte Carlo", "program": "The DFT code and UppASD 6.0.2", "known_error": "Our tests had too few crystals with such spins to give its error."}, "notes": ["The couplings are from the energies of collinear orders, with the relaxed crystal held. 14 runs were made, in cells of up to 22 atoms. The k-meshes have 28 to 56 points.", "The magnons are from linear spin-wave theory without anisotropy.", "Without a U, this fit gave KCuF₃ five times its measured temperature, so with spins on Cu its temperatures may be far too high.", "The Curie–Weiss temperature is much rougher than an ordering temperature, and can have the wrong sign where couplings compete.", "A coupling's neighbours are the number of such pairs that an atom of its first site has, on average.", "With the same couplings, quantum spins S would have mean-field and Curie–Weiss temperatures (S + 1)/S times as large as these classical ones.", "With a U the couplings and magnons may still be too strong. Classical spins order too low, which can hide that in the temperature.", "The remaining notes are on the crystal's structure and ground state.", "In our tests on ten oxides and oxychlorides of divalent Cu, the gap in r²SCAN with a U missed measured ones by 0.4 eV on average, and was from 1.0 too narrow to 0.4 too wide.", "r²SCAN+U can choose the wrong magnetic order, or give one to a crystal that really has none."], "values": {"neel_temperature_K": 49, "mean_field_temperature_K": 72, "curie_weiss_temperature_K": -45, "model_keeps_the_order": true, "magnon_bandwidth_meV": 41, "fastest_magnon_speed_km_per_s": 12, "mean_spins_with_what_they_induce_μB": {"Cu": 1.0}, "chief_couplings": [{"pair": "Cu–Cu", "distance_Å": 3.31, "neighbours": 2, "spins": "parallel", "J_meV": 1.77}, {"pair": "Cu–Cu", "distance_Å": 3.5, "neighbours": 2, "spins": "opposed", "J_meV": -5.8}, {"pair": "Cu–Cu", "distance_Å": 4.35, "neighbours": 2, "spins": "parallel", "J_meV": 0.03}, {"pair": "Cu–Cu", "distance_Å": 4.49, "neighbours": 2, "spins": "opposed", "J_meV": 0.05}, {"pair": "Cu–Cu", "distance_Å": 5.22, "neighbours": 2, "spins": "opposed", "J_meV": 0.03}, {"pair": "Cu–Cu", "distance_Å": 5.58, "neighbours": 2, "spins": "opposed", "J_meV": -1.87}, {"pair": "Cu–Cu", "distance_Å": 5.83, "neighbours": 2, "spins": "parallel", "J_meV": -0.06}]}, "structure": {"cell": {"a": 11.062, "c": 4.487}, "sites": [["Cu", "9b", 0.0319, 0.1866, 0], ["P", "3a", 0, 0, 0.5499], ["O", "3a", 0, 0, 0.1951], ["O", "9b", 0.0409, 0.8936, 0.6592], ["F", "9b", 0.1319, 0.3834, 0.9506]], "relaxed_in": "r²SCAN+U (U = 3 eV on Cu)", "starting_structure": "a calculated one from the Open Quantum Materials Database"}, "ground_state": {"method": "r²SCAN+U", "program": "dft", "energy_above_hull_meV_per_atom": 140, "magnetic_order": "antiferromagnetic"}, "notes_on_the_results": {"notes": ["They are fitted to E = −Σ J e·e over pairs of unit vectors, so a positive J favours parallel spins. There are 7 couplings, out to 5.8 Å, which take in those of longer bonds. The fit has no separate term for one bond within that reach, at 5.58 Å, so its coupling is either missing or taken in by others. The fit misses the energies by 0.02 meV per spin, where those energies span 15 meV per spin.", "All of one atom's couplings add up to: Cu +18.7 meV. In such a sum each counts as positive where it favours this order. In the model, parallel spins lie 15 meV per spin above this order, with the structure held.", "In the model this order is stable against every small turn, so no spiral, canting or other order lies lower."]}, "run_times": {"this_property": ["r²SCAN+U single point, 4 runs (spin-polarised): from 9 s (11 atoms, 56 k-points) to 46 s (22 atoms, 28 k-points) on 4 vCPUs, summing to 93 s.", "r²SCAN+U single point, 10 runs (22 atoms, spin-polarised): from 14 s (28 k-points) to 34 s (48 k-points) on 16 vCPUs (Intel Xeon), summing to 3.7 min.", "UppASD, classical Heisenberg Monte Carlo temperature scan with the model's ground state and spin waves (6 spins and 42 couplings per cell, supercells of some thousands of spins): 26 s on 16 vCPUs (AMD EPYC).", "Together these used 72 vCPU-minutes."]}}